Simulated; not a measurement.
{"formula": "Rb2MnU3O11", "space_group": "R-3c", "property": "effective masses", "method": {"name": "r²SCAN+U without spin–orbit coupling or phonons, as the bare bands' conductivity masses, averaged over each edge's carriers at 300 K", "program": "The DFT code and BoltzTraP2 26.3.1"}, "notes": ["A carrier's mass is the harmonic mean over directions.", "The distance to the next band is the least at one k-point, among the states within 0.1 eV of the edge.", "A density-of-states mass is that of one band with both spins which would hold as many carriers.", "The moments are held in their order, which a real crystal may have lost at 300 K. Another order, even of nearly the same energy, can halve or double a heavy mass.", "Values are capped at 50 mₑ. A heavier mass is only rough, and the interpolation's noise can make it far too light.", "These masses can depend strongly on the U, and with the same U two codes differed by a quarter in one of our tests. Real carriers in such a crystal may hop as small polarons, which are left out.", "In reality an actinide's 5f bands are much changed by spin–orbit coupling and by correlation, which are left out, so the figures for any edge that is made of them are only a rough guide.", "Coordinates of k are in the reciprocal axes of the conventional cell.", "The remaining notes are on the crystal's structure and ground state.", "In our tests on oxides of divalent Mn or Ni, the gap in r²SCAN with a U was mostly too narrow, by up to 1.8 eV.", "With spin–orbit coupling a gap in r²SCAN+U is usually too narrow, so it needn't be nearer the real one than the gap without.", "r²SCAN+U can choose the wrong magnetic order, or give one to a crystal that really has none."], "caution": "Some of these results are doubtful; see the notes after them.", "structure": {"cell": {"a": 6.861, "c": 37.662}, "sites": [["Rb", "12c", 0, 0, 0.1729], ["Mn", "6b", 0, 0, 0], ["U", "18e", 0.3672, 0, 0.25], ["O", "12c", 0, 0, 0.0953], ["O", "18e", 0.7486, 0, 0.25], ["O", "36f", 0.0225, 0.2734, 0.5336]], "relaxed_in": "r²SCAN+U (U = 1.7 eV on Mn and 1 eV on uranium)", "starting_structure": "a measured one from the Crystallography Open Database"}, "values": {"electron_mass_mₑ": "over 50", "electron_masses_by_direction_mₑ": {"in the ab plane": 44, "along c": "over 50"}, "electron_density_of_states_mass_mₑ": 34, "effective_density_of_conduction_states_at_300_K_per_cm3": 5e+21, "conduction_bottom_at": "near k = (0.33, 0.33, 0)", "distance_to_the_next_conduction_band_of_its_spin_eV": 0.0, "distance_to_the_conduction_bottom_of_the_other_spin_eV": 0.04, "hole_mass_mₑ": 4.0, "hole_masses_by_direction_mₑ": {"in the ab plane": 3.8, "along c": 4.7}, "hole_density_of_states_mass_mₑ": 3.5, "effective_density_of_valence_states_at_300_K_per_cm3": 1.7e+20, "valence_top_at": "Γ", "distance_to_the_next_valence_band_of_its_spin_eV": 0.0, "distance_to_the_valence_top_of_the_other_spin_eV": 0.43}, "ground_state": {"method": "r²SCAN+U", "program": "dft", "energy_above_hull_meV_per_atom": 0, "magnetic_order": "ferromagnetic"}, "notes_on_the_results": {"notes": ["Electrons, whose edge lies at a point near k = (0.33, 0.33, 0): 43.6 mₑ in the ab plane and 3400 along c, with a harmonic mean of 65. Their density-of-states mass, that of one band with both spins which would hold as many carriers as all their valleys do, is 33.9 mₑ. Four bands of one spin meet at the edge. The other spin's edge lies about 0.04 eV higher.", "Two bands of one spin meet at the valence top.", "HSE06 puts the conduction bottom at Γ, so the electrons' masses may differ from these.", "The remaining notes are on the crystal's structure and ground state.", "The ground state's band edges weren't searched for again with spin–orbit coupling, so its gap with that may be too wide."], "on_the_method": {"known_error": "We have no test on magnets or on bands as narrow as its electrons' and holes', whose masses depend strongly on the functional and the U, and whose real carriers often hop as small polarons."}}, "run_times": {"this_property": ["r²SCAN+U single point with band energies, 9 runs (34 atoms, 128 k-points, spin-polarised): from 67 s (bands at 3 k-points) to 4.0 min (bands at 112 k-points) on 16 vCPUs (AMD EPYC), summing to 23 min.", "BoltzTraP2, band interpolation and Boltzmann transport (34 atoms, 44 bands, 168 irreducible k-points): 26 s on 4 vCPUs (AMD EPYC).", "Together these used 6.2 vCPU-hours."]}}